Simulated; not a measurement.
{"formula": "K4LiPu3O8", "space_group": "R-3m", "property": "band gap", "method": {"name": "HSE06, without phonons or spin–orbit coupling", "program": "dft", "known_error": "We have no test on such magnets, and in our tests on four magnetic dioxides of actinides HSE06 missed the measured gap by 0.3 eV on average."}, "notes": ["Whether the gap is direct is left open, since the calculated cell is nearly 4 copies of a smaller one, whose bands it folds together.", "HSE06 with spin–orbit coupling isn't set up here for magnets.", "Spin–orbit coupling, which is left out, splits a partly filled f shell, and may change this gap markedly.", "The remaining notes are on the crystal's structure and ground state.", "A partly filled 5f shell has several states in r²SCAN, and a calculation can end in one that is up to 0.1 eV per atom above the lowest, with another gap and another ranking of the magnetic orders.", "r²SCAN can give a metal moments that are too large, or that the real one lacks, and can choose the wrong order."], "caution": "Some of these results are doubtful; see the notes after them.", "structure": {"cell": {"a": 7.01, "c": 18.457}, "sites": [["K", "3a", 0, 0, 0], ["K", "9e", 0.5, 0, 0], ["Li", "3b", 0, 0, 0.5], ["Pu", "9d", 0.5, 0, 0.5], ["O", "6c", 0, 0, 0.231], ["O", "18h", 0.155, 0.845, 0.1044]], "relaxed_in": "r²SCAN", "starting_structure": "a calculated one from the Alexandria database"}, "values": {"band_gap_eV": 0.6, "gap_type": null, "least_direct_gap_eV": null, "band_gap_with_spin_orbit_eV": null}, "ground_state": {"method": "r²SCAN", "program": "dft", "energy_above_hull_meV_per_atom": 38, "band_gap_eV": 0.0, "band_gap_with_spin_orbit_eV": 0.0, "magnetic_order": "ferromagnetic", "kind_of_order_is_decided_in_this_method": false}, "notes_on_the_results": {"notes": ["HSE06's state is the lower of two that were found with the d or f orbitals filled differently, by 6 meV per atom.", "The structure was relaxed as a metal's, since r²SCAN leaves it no gap.", "The remaining notes are on the crystal's structure and ground state.", "The ground state's moments on plutonium are the spins alone, without the orbital moments that spin–orbit coupling brings. The real moments on plutonium, and their order, may be quite different, or they may vanish.", "The magnetic order is undecided, since the lowest states are too close to rank with confidence.", "The ground state's Fermi level lies less than 0.1 eV above a gap of about 0.6 eV, with 1 electron between them for every 16 atoms. r²SCAN puts the filled 5f levels of plutonium too high and the empty ones too low, which can close a gap, and then makes its magnetic order unreliable. Such salts are usually insulators, so the real crystal may well have a gap."]}, "run_times": {"this_property": ["HSE06 single point with band energies, 3 runs (16 atoms, 4×4×4 k-mesh, spin-polarised): from 6.9 min (bands at 6 k-points) to 12 min (bands at 7 k-points) on 16 vCPUs, summing to 27 min.", "PBEsol+U single point, 2 runs (16 atoms, 2×2×2 k-mesh, spin-polarised): 18 s each on 4 vCPUs (Intel Xeon).", "PBEsol+U search for the lowest filling of the orbitals (16 atoms, 2×2×2 k-mesh, spin-polarised, light settings): 3.3 min on 4 vCPUs (Intel Xeon).", "Together these used 7.5 vCPU-hours."]}}